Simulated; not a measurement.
{"series": "Core levels after adsorption of H2S on the bare (110) faces of zinc-blende semiconductors", "what_changes": "the compound", "about": "These values are gathered from the members' own records, and the series may have further members that aren't given here. A pair of members is compared in the methods that have both. The methods disagree on it if two put it in opposite orders, each by more than any stated margin, and it's otherwise too close to tell if one is within that margin. Signs are counted likewise. A percentage is null where the mean size is within the margin. Agreement between methods doesn't show that they're right.", "quantities": [{"quantity": "S 2p3/2 binding energy from the clean face's vacuum level, in eV", "methods_and_checks": ["Plane-wave PAW DFT in VASP 6.6.1, as the difference of total energies with and without a core hole, corrected on a surface for the hole's periodic images. Each functional takes the same structure, which r²SCAN+rVV10 in our DFT code relaxed, mostly from a learned potential's proposal. Each element's binding energies are tied to one measured line, so the functionals' agreement on their size shows little, and it's their changes between members that test them. The runs have a frozen core, and on our test molecules r²SCAN's 2p shifts of Al, Si, P and S were on average 6 to 7% larger than all-electron PySCF's, by up to 0.6 eV, and some metals' were off by as large a share or more. A small shift whose initial- and final-state parts nearly cancel can be off by a larger one. A member with unlike atoms of an element gives the sort that its note names. Unless the quantity names an element, that atom can be of another element from one member to the next, as the one that binds comes first. Outside metals each face has its own zero, its vacuum level, so a change of binding energy between faces includes that of their potentials, and spectra wouldn't show it as it stands. Members can differ in their site and coverage, and their own records have the known errors."], "members": [{"member": "bare GaAs(110)", "note": "2p3/2 of S in H2S, bonded to 2 H, and to Ga of the surface; its sort is unchecked against measurements", "r²SCAN": 168.53, "HSE06": 168.58, "PBEsol": 168.42}, {"member": "bare InP(110)", "note": "2p3/2 of S in H2S, bonded to 2 H, and to In of the surface; its sort is unchecked against measurements", "r²SCAN": 168.38, "HSE06": 168.43, "PBEsol": 168.29}, {"member": "bare In₀.₅Ga₀.₅As(110)", "note": "2p3/2 of S in H2S, bonded to 2 H, and to Ga of the surface; its sort is unchecked against measurements", "r²SCAN": 168.39, "HSE06": 168.45, "PBEsol": 168.28}], "agreement": {"margin": 0.1, "all methods": {"on_each_member's_sign": {"agree": 3, "disagree": 0}, "on_each_pair's_order": {"agree": 2, "disagree": 0, "too_close_to_tell": 1}}, "HSE06 against r²SCAN": {"on_each_member's_sign": {"agree": 3, "disagree": 0}, "on_each_pair's_order": {"agree": 2, "disagree": 0, "too_close_to_tell": 1}, "mean_difference": 0.0533, "mean_absolute_difference_as_percent_of_the_mean_size": 0.0, "mean_absolute_difference_in_changes_between_members_as_percent_of_their_mean_size": 6.7}, "PBEsol against r²SCAN": {"on_each_member's_sign": {"agree": 3, "disagree": 0}, "on_each_pair's_order": {"agree": 2, "disagree": 0, "too_close_to_tell": 1}, "mean_difference": -0.103, "mean_absolute_difference_as_percent_of_the_mean_size": 0.1, "mean_absolute_difference_in_changes_between_members_as_percent_of_their_mean_size": 13.3}}}, {"quantity": "shift from free H2S's S bonded to 2 H, in eV", "methods_and_checks": ["Plane-wave PAW DFT in VASP 6.6.1, as the difference of total energies with and without a core hole, corrected on a surface for the hole's periodic images. Each functional takes the same structure, which r²SCAN+rVV10 in our DFT code relaxed, mostly from a learned potential's proposal. Each element's binding energies are tied to one measured line, so the functionals' agreement on their size shows little, and it's their changes between members that test them. The runs have a frozen core, and on our test molecules r²SCAN's 2p shifts of Al, Si, P and S were on average 6 to 7% larger than all-electron PySCF's, by up to 0.6 eV, and some metals' were off by as large a share or more. A small shift whose initial- and final-state parts nearly cancel can be off by a larger one. A member with unlike atoms of an element gives the sort that its note names. Unless the quantity names an element, that atom can be of another element from one member to the next, as the one that binds comes first. Outside metals each face has its own zero, its vacuum level, so a change of binding energy between faces includes that of their potentials, and spectra wouldn't show it as it stands. Members can differ in their site and coverage, and their own records have the known errors."], "members": [{"member": "bare GaAs(110)", "note": "2p3/2 of S in H2S, bonded to 2 H, and to Ga of the surface; counted from free H2S's S bonded to 2 H; its sort is unchecked against measurements", "r²SCAN": -1.68, "HSE06": -1.62, "PBEsol": -1.79}, {"member": "bare InP(110)", "note": "2p3/2 of S in H2S, bonded to 2 H, and to In of the surface; counted from free H2S's S bonded to 2 H; its sort is unchecked against measurements", "r²SCAN": -1.82, "HSE06": -1.77, "PBEsol": -1.91}, {"member": "bare In₀.₅Ga₀.₅As(110)", "note": "2p3/2 of S in H2S, bonded to 2 H, and to Ga of the surface; counted from free H2S's S bonded to 2 H; its sort is unchecked against measurements", "r²SCAN": -1.82, "HSE06": -1.75, "PBEsol": -1.92}], "agreement": {"margin": 0.1, "all methods": {"on_each_member's_sign": {"agree": 3, "disagree": 0}, "on_each_pair's_order": {"agree": 2, "disagree": 0, "too_close_to_tell": 1}}, "HSE06 against r²SCAN": {"on_each_member's_sign": {"agree": 3, "disagree": 0}, "on_each_pair's_order": {"agree": 2, "disagree": 0, "too_close_to_tell": 1}, "mean_difference": 0.06, "mean_absolute_difference_as_percent_of_the_mean_size": 3.4, "mean_absolute_difference_in_changes_between_members_as_percent_of_their_mean_size": null}, "PBEsol against r²SCAN": {"on_each_member's_sign": {"agree": 3, "disagree": 0}, "on_each_pair's_order": {"agree": 2, "disagree": 0, "too_close_to_tell": 1}, "mean_difference": -0.1, "mean_absolute_difference_as_percent_of_the_mean_size": 5.6, "mean_absolute_difference_in_changes_between_members_as_percent_of_their_mean_size": null}}}, {"quantity": "shift from the substrate's own line, of a surface atom that the species has changed, in eV", "methods_and_checks": ["Plane-wave PAW DFT in VASP 6.6.1, as the difference of total energies with and without a core hole, corrected on a surface for the hole's periodic images. Each functional takes the same structure, which r²SCAN+rVV10 in our DFT code relaxed, mostly from a learned potential's proposal. Each element's binding energies are tied to one measured line, so the functionals' agreement on their size shows little, and it's their changes between members that test them. The runs have a frozen core, and on our test molecules r²SCAN's 2p shifts of Al, Si, P and S were on average 6 to 7% larger than all-electron PySCF's, by up to 0.6 eV, and some metals' were off by as large a share or more. A small shift whose initial- and final-state parts nearly cancel can be off by a larger one. A member with unlike atoms of an element gives the sort that its note names. Unless the quantity names an element, that atom can be of another element from one member to the next, as the one that binds comes first. Outside metals each face has its own zero, its vacuum level, so a change of binding energy between faces includes that of their potentials, and spectra wouldn't show it as it stands. Members can differ in their site and coverage, and their own records have the known errors."], "members": [{"member": "bare GaAs(110)", "note": "2p3/2 of surface Ga bonded to 3 As, and to S of the species; its sort is unchecked against measurements", "r²SCAN": 0.11, "HSE06": 0.13, "PBEsol": 0.12}, {"member": "bare InP(110)", "note": "3d5/2 of surface In bonded to 3 P, and to S of the species; its sort is unchecked against measurements", "r²SCAN": 0.08, "HSE06": 0.1, "PBEsol": 0.08}, {"member": "bare In₀.₅Ga₀.₅As(110)", "note": "2p3/2 of surface Ga bonded to 3 As, and to S of the species; its sort is unchecked against measurements", "r²SCAN": 0.08, "HSE06": 0.1, "PBEsol": 0.09}], "agreement": {"margin": 0.1, "all methods": {"on_each_member's_sign": {"agree": 1, "disagree": 0, "too_close_to_tell": 2}, "on_each_pair's_order": {"agree": 0, "disagree": 0, "too_close_to_tell": 3}}, "HSE06 against r²SCAN": {"on_each_member's_sign": {"agree": 1, "disagree": 0, "too_close_to_tell": 2}, "on_each_pair's_order": {"agree": 0, "disagree": 0, "too_close_to_tell": 3}, "mean_difference": 0.02, "mean_absolute_difference_as_percent_of_the_mean_size": null, "mean_absolute_difference_in_changes_between_members_as_percent_of_their_mean_size": null}, "PBEsol against r²SCAN": {"on_each_member's_sign": {"agree": 1, "disagree": 0, "too_close_to_tell": 2}, "on_each_pair's_order": {"agree": 0, "disagree": 0, "too_close_to_tell": 3}, "mean_difference": 0.00667, "mean_absolute_difference_as_percent_of_the_mean_size": null, "mean_absolute_difference_in_changes_between_members_as_percent_of_their_mean_size": null}}}]}